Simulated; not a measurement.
{"formula": "Cu2AsO5", "space_group": "Cmcm", "property": "band gap", "method": {"name": "HSE06, without phonons or spin–orbit coupling", "program": "dft", "known_error": "In our tests on nine magnetic oxides of copper, HSE06's gap was always wider than the measured one, by 1.4 eV on average."}, "notes": ["Whether the gap is direct is judged in the zone of the magnetic cell, which is twice as large as the crystal's primitive cell and folds its bands.", "HSE06 can hold up moments and open a false gap in a compound of more than divalent copper that is really a metal.", "The remaining notes are on the crystal's structure and ground state.", "r²SCAN can choose the wrong magnetic order, or give one to a crystal that really has none."], "caution": "The crystal's structure or ground state is in some doubt; see the notes after the results.", "values": {"band_gap_eV": 1.12, "gap_type": "direct", "least_direct_gap_eV": 1.12, "sizes_of_the_largest_moments_within_atomic_spheres_μB": {"Cu": 0.88, "O": 0.21}}, "structure": {"cell": {"a": 3.804, "b": 9.699, "c": 9.286}, "sites": [["Cu", "8f", 0, 0.1436, 0.077], ["As", "4c", 0, 0.8116, 0.25], ["O", "4c", 0, 0.2643, 0.25], ["O", "8f", 0, 0.064, 0.6146], ["O", "8f", 0, 0.3192, 0.6018]], "relaxed_in": "r²SCAN", "starting_structure": "a calculated one from the Alexandria database"}, "ground_state": {"method": "r²SCAN", "program": "dft", "energy_above_hull_meV_per_atom": 113, "band_gap_eV": 0.28, "magnetic_order": "antiferromagnetic"}, "notes_on_the_results": {"notes": ["The remaining notes are on the crystal's structure and ground state.", "Another structure of this formula, one from the Materials Project in space group P2_1/c, lies 75 meV per atom below the crystal."]}, "run_times": {"this_property": ["HSE06 single point with band energies, 2 runs (32 atoms, 24 k-points, spin-polarised): 50 s (bands at 7 k-points) and 2.7 min (bands at 16 k-points) on 16 vCPUs."]}}